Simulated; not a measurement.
{"formula": "Sb2Se3", "space_group": "Pnma", "property": "point defect", "of": {"defect": "Se on Sb's site", "site": ["Sb", "4c", 0.0302, 0.25, 0.1709]}, "method": {"name": "HSE06 supercell at one k-point, with the atoms relaxed from where r²SCAN+rVV10 left them after a search in PBEsol, and corrected for its size, with r²SCAN+rVV10's changes of energy in a larger supercell of 120 atoms", "program": "VASP 6.6.1, with our DFT code for the band gap and the permittivities, and pydefect 0.10.1 for the correction", "known_error": "This sort of defect wasn't checked systematically, but donors' levels deeper than 0.1 eV were 0.3 eV from measured ones on average, and anion vacancies' 0.5 eV; those tests had no larger supercell and no relaxation in the hybrid."}, "notes": ["Only the nearest neighbours are listed, so longer bonds may be left out. An element's sites are numbered in the order in which the structure lists them.", "The remaining notes are on the crystal's structure and ground state.", "Without spin–orbit coupling, a narrow gap in r²SCAN+rVV10 of a compound of Sb, Te, Hg or Tl can be too wide as well as too narrow."], "structure": {"cell": {"a": 12.011, "b": 3.989, "c": 11.603}, "sites": [["Sb", "4c", 0.0302, 0.25, 0.1709], ["Sb", "4c", 0.3552, 0.25, 0.9615], ["Se", "4c", 0.0531, 0.25, 0.6287], ["Se", "4c", 0.2104, 0.25, 0.306], ["Se", "4c", 0.3721, 0.25, 0.5542]], "relaxed_in": "r²SCAN+rVV10", "starting_structure": "a measured one from the Crystallography Open Database"}, "values": {"host_band_gap_eV": 1.45, "stable_charges": [1, -1], "transition_levels": [{"charges": "+1/-1", "above_valence_band_eV": 0.54, "below_conduction_band_eV": 0.9}]}, "ground_state": {"method": "r²SCAN+rVV10", "program": "our DFT code", "energy_above_hull_meV_per_atom": 0, "magnetic_order": "none"}, "notes_on_the_results": {"notes": ["Charges from +1 to −1 were calculated, in a supercell of 60 atoms whose images lie 11.6 Å apart. There, at one mean-value k-point, away from Γ, VASP relaxed 26 defect structures with PBEsol, and then, with r²SCAN+rVV10, the best at each charge that the defect held. A relaxation stops, often at its first step in the second functional, once it is predicted to gain under 4 meV more in the first or 8 meV in the second, and that gain is counted. One that runs out of steps may have up to 50 meV left. The size correction (after Kumagai and Oba) uses a static permittivity of 13 to 111 by axis. Each of two sites of Sb had its own search through the charges. The numbers here are for the site Sb1, on which the defect costs least in r²SCAN+rVV10, to within 0.05 eV, at a charge of −1.", "VASP then relaxed the perfect cell and three of the defect's structures in HSE06, on the same lattice but without dispersion forces. The perfect cell's atoms moved by up to 0.05 Å, which gained 0.25 eV, and the defect's structures were given the same moves beforehand. The valence-band top is the perfect cell's highest level, moved by r²SCAN's step from its k-point to the true top. The gap of 1.45 eV is HSE06's by our DFT code on r²SCAN's structure, plus the 0.04 eV by which relaxing widened it at the cell's k-point. These values leave out spin–orbit coupling, which narrows the ground state's gap by 0.08 eV.", "With r²SCAN+rVV10, VASP also relaxed the states that are stable or nearly so in a larger supercell, of 120 atoms whose images lie 16.7 Å apart, and corrected them likewise. That changed their energies by +0.03 eV at +1, −0.01 eV at 0 and +0.03 eV at −1. HSE06 wasn't run in that cell, and its energies at those charges are given the same changes.", "As the Fermi level rises through the gap, the defect's charge goes from +1 to −1. (+1/−1) lies 0.54 eV above the valence-band top and 0.90 eV below the conduction-band bottom. It takes more than one electron at once (negative U), and there the charge 0 lies 0.12 eV higher.", "Counting from the valence-band top, the study from r²SCAN+rVV10's energies, in HSE06's gap of 1.41 eV on r²SCAN's structure, has (+1/−1) at 0.49 eV.", "At a charge of +1, it has 3 Se at 2.36 to 2.40 Å, where Sb had 3 Se at 2.63 to 2.66 Å, and lies 0.5 Å off the site. At a charge of −1, it has 2 Se at 2.34 to 2.36 Å, where Sb had 3 Se at 2.63 to 2.66 Å (of which 1 Se is now 3.48 Å away), and lies 0.5 Å off the site, and one Se atom has moved 0.7 Å away from the defect's site.", "The defect's own relaxation in HSE06 gained 0.03 eV at +1, 0.02 eV at 0 and 0.03 eV at −1.", "The following capture's numbers are only for information, and aren't settled, since one of its two states isn't counted as stable. At a charge of +1 the defect can capture an electron from the conduction-band bottom, which frees 0.79 eV. The atoms then move, by 7.5 amu^½ Å in mass-weighted distance, and give 0.75 eV to phonons, so the emission peaks at 0.04 eV. Of that relaxation, 0.09 eV is the correction for the cell's size, mostly for the ions' polarisation beyond it. The motion and its forces are only those within the cell. By the forces that set off that motion, the phonons' mean energy is 12 meV, and so the Huang–Rhys factor is 62. That makes the band 0.22 eV wide at half its height in the cold, and 0.47 eV at 300 K. The two states' parabolas cross 0.00 eV up, which is the classical barrier to capture without light. Any error in HSE06's gap passes into these energies. This capture is at the level (+1/0), 0.66 eV above the valence-band top and 0.79 eV below the conduction-band bottom. That isn't among the levels above, since the state at a charge of 0 misses being stable by 0.12 eV where it comes nearest. In that state, with one unpaired electron and 68% of the atoms' spin on two Se, it has 2 Se at 2.34 Å, where Sb had 3 Se at 2.63 to 2.66 Å (of which 1 Se is now 3.02 Å away), and lies 0.5 Å off the site.", "The levels on the other site are only for information, and are from r²SCAN+rVV10's energies in the first supercell, counted from HSE06's valence-band top. On Sb2 it costs 0.35 eV more in mid-gap, and has (+1/−1) at 0.66 eV."]}, "run_times": {"this_property": ["Our DFT code, r²SCAN single point (20 atoms, 20 k-points): 16 s on 4 vCPUs (AMD EPYC).", "Our DFT code, r²SCAN single point (20 atoms, 84 k-points): 13 s on 16 vCPUs (AMD EPYC).", "Our DFT code, r²SCAN single point with band energies, 3 runs (20 atoms, 20 k-points): from 10 s (bands at 41 k-points) to 18 s (bands at 59 k-points) on 16 vCPUs (AMD EPYC), summing to 44 s.", "Our DFT code, r²SCAN single point with band energies (20 atoms, 32 k-points, bands at 4 k-points): 24 s on 4 vCPUs (AMD EPYC).", "Our DFT code, HSE06 single point with band energies (20 atoms, 32 k-points, bands at 4 k-points): 4.3 min on 32 vCPUs (AMD EPYC).", "Our DFT code, r²SCAN DFPT Γ-point phonons, permittivity and Born charges with their ground state (20 atoms, 40 k-points, 240-point k-mesh for the density and further k-points of its own for the field's response): 8.1 min on 16 vCPUs (AMD EPYC).", "Our DFT code, r²SCAN DFPT Γ-point phonons with their ground state (20 atoms, 162 k-points): 3.9 min on 16 vCPUs (AMD EPYC).", "pydefect, finite-size charge corrections, 29 runs: 2 to 4 s each on 4 vCPUs, summing to 79 s.", "Its runs, timed or not, include those on the perfect crystal, and the semilocal search for the defect's structures."]}}